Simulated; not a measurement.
{"formula": "Ba2GeO4", "space_group": "Pnma", "property": "band gap", "method": {"name": "HSE06, without phonons or spin–orbit coupling, but for the values that name the coupling", "program": "dft", "known_error": "In our tests on crystals other than halides to which it gave 4 to 6 eV, HSE06 missed 14 measured band gaps by 0.4 eV on average, nearly always too narrow, and 28 edges of absorption by as much, either way."}, "caution": "The crystal's structure or ground state is in some doubt; see the notes after the results.", "structure": {"cell": {"a": 12.64, "b": 7.823, "c": 5.587}, "sites": [["Ba", "4a", 0, 0, 0], ["Ba", "4c", 0.2154, 0.25, 0.4849], ["Ge", "4c", 0.3997, 0.25, 0.9343], ["O", "4c", 0.0299, 0.25, 0.6899], ["O", "4c", 0.4065, 0.25, 0.2483], ["O", "8d", 0.1647, 0.5687, 0.311]], "relaxed_in": "r²SCAN", "starting_structure": "a calculated one from the Materials Project"}, "values": {"band_gap_eV": 4.55, "gap_type": "direct", "valence_top_at": "Γ", "conduction_bottom_at": "Γ", "least_direct_gap_eV": 4.55, "band_gap_with_spin_orbit_eV": 4.55}, "ground_state": {"method": "r²SCAN", "program": "dft", "energy_above_hull_meV_per_atom": 72, "band_gap_eV": 3.5, "magnetic_order": "none"}, "notes_on_the_results": {"notes": ["Spin–orbit coupling doesn't change the gap in r²SCAN on this structure, and so is taken not to change HSE06's.", "The remaining notes are on the crystal's structure and ground state.", "The crystal lies 72 meV per atom above another structure of this formula, one from the Materials Project in space group P2_1/c."]}, "run_times": {"this_property": ["HSE06 single point with band energies (28 atoms, 18 k-points, bands at 6 k-points): 41 s on 16 vCPUs (AMD EPYC).", "r²SCAN+SOC single point with band energies (28 atoms, 16 k-points, with a search for the band edges over many further k-points): 26 s on 16 vCPUs (AMD EPYC).", "Together these used 18 vCPU-minutes.", "Of these, the runs added for a study of the band edges with spin–orbit coupling (methods run: r²SCAN+SOC) used 6.9 vCPU-minutes.", "A calculation may also rest on runs that weren't added for it."]}}